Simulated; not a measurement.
{"formula": "TiGe2", "space_group": "Fddd", "property": "optical response and colour of a metal", "method": {"name": "r²SCAN", "program": "dft", "known_error": "In our tests on 21 metals, its reflectance near 633 nm missed the measured one by 4 percentage points in the median, but by 19 to 28 in copper, TiN and AuAl₂, and in an earlier test by 38 in VN."}, "notes": ["The spectrum is that of independent particles, without local fields or spin–orbit coupling. The free electrons' damping isn't calculated, but taken as 0.1 eV. The transitions between bands are smeared by 0.1 eV, and their lifetimes, which would smooth peaks and dips, are left out.", "A reflectance is a flat surface's at normal incidence, and the colour is that of its mirror reflection in daylight. They and ε are means over polarisations. The film is free-standing and has that mean ε, and the sunlight is AM1.5G. The sphere is far smaller than the wavelength, and a value for a range is a mean over photon energy. The dip is the lowest clear local minimum from 390 to 750 nm, and its place is only rough.", "The lowest plasmon is taken as the first energy at which ε₁ rises through zero with an ε₂ under 2, or under 5 if that zero is sharp. The strongest peak of energy loss can lie far higher. Over 8 eV ε₁ often grazes zero, so the plasmon can be many eV wide, and another zero could have counted. Its energy hasn't been tested against measurement.", "The remaining notes are on the crystal's structure and ground state.", "A real form can lie above another if it is made at high pressure or temperature. DFT can also misrank two forms, as r²SCAN puts rutile above anatase, and hcp Co above bcc."], "caution": "The crystal's structure or ground state is in some doubt; see the notes after the results.", "values": {"unscreened_plasma_energy_of_free_electrons_eV": 5.03, "least_unscreened_plasma_energy_over_polarisations_eV": 4.91, "polarisation_of_plasmon_and_onset": "none, as they are those of the mean ε", "lowest_plasmon_eV": 18.36, "interband_onset_eV": null, "reflectance_percent": {"450 nm": 56, "550 nm": 52, "633 nm": 52, "650 nm": 52}, "permittivity_at_633_nm": {"ε1": 5.9, "ε2": 22}, "dip_in_reflectance": {"wavelength_nm": 580, "reflectance_percent": 51}, "interband_ε2": {"0.5 eV": 34, "0.75 eV": 44, "1 eV": 29, "1.25 eV": 28, "1.5 eV": 27, "2 eV": 21, "3 eV": 21, "5 eV": 16}, "colour_CIELAB": {"L*": 77, "a*": 0, "b*": -3, "C*": 3}, "sunlight_absorbed_by_an_opaque_piece_percent": 43, "daylight_through_a_10_nm_film_percent": 20, "width_of_hyperbolic_range_eV": 0.0, "absorption_of_a_small_sphere_in_water_um2_per_um3": {"400 to 700 nm": 9.8, "700 to 1350 nm": 4.9}, "mean_interband_ε2_from_800_to_2500_nm": 33}, "structure": {"origin_choice": 2, "cell": {"a": 5.037, "b": 8.624, "c": 8.744}, "sites": [["Ti", "8a", 0.125, 0.125, 0.125], ["Ge", "16f", 0.125, 0.457, 0.125]], "relaxed_in": "r²SCAN", "starting_structure": "a calculated one from the Materials Project"}, "ground_state": {"method": "r²SCAN", "program": "dft", "energy_above_hull_meV_per_atom": 49, "magnetic_order": "none"}, "notes_on_the_results": {"notes": ["The free electrons' plasma energy is 5.03 eV (5.2 along a, 5.0 along b and 4.9 along c). The mean ε₁ first rises through zero at 1.10 eV, but with an ε₂ of 28 that is too damped to count as a plasmon. The lowest zero that is sharp, or has little loss, is the plasmon at 18.36 eV.", "Up to 8 eV, the mean ε₂ of the transitions between bands has local peaks of 45 at 0.7 eV and 25 at 2.6 eV. It is already over 1 at 0.3 eV, the lowest energy that is looked at, so no onset is given. A clear window, in which it stays under 1 just above the plasmon, is looked for only where the plasmon lies under 5 eV.", "At 633 nm, by axis, ε is 6.8 + 21i along a, 0.78 + 26i along b and 10 + 18i along c. Depending on the polarisation, it reflects 51% along a, 57% along b and 47% along c, a contrast of 10 points.", "The absorption of a small sphere of it in water has no strong, clear peak between 0.5 and 5 eV, but rises to 30 μm² per μm³ by 5 eV. The sphere's plasmon needs ε₁ near −3.5 and a small ε₂.", "From 2.64 eV to 5.09 eV, ε₁ is negative for one polarisation and positive for another, and that is the widest of several such stretches. But to count as hyperbolic it has to be larger in size than ε₂ in both, and no such range is 0.05 eV wide. Within that stretch it comes nearest at 4.60 eV, where ε is −0.48 + 16i along a, 4.7 + 15i along b and −11 + 20i along c.", "The remaining notes are on the crystal's structure and ground state.", "Another structure of this formula, one built by analogy with a form of HfGe₂, in space group Cmcm, lies 10 meV per atom below the crystal."]}, "run_times": {"this_property": ["r²SCAN single point with independent-particle optics (6 atoms, 9×9×9 k-mesh, 40 empty bands): 11 min on 4 vCPUs (Intel Xeon)."]}}